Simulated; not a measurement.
{"formula": "CaAu2Al3", "space_group": "C2/m", "property": "Bader charges", "method": {"name": "r²SCAN, with Bader's analysis of the density", "program": "our DFT code", "known_error": "In our tests on over 100 crystals, our DFT code's and VASP's mean charges of an element differed by 0.01 e in the median, and by about 0.3 e at most, in perchlorates, where our DFT code's match a calculation with all the electrons."}, "notes": ["Sites are numbered by element in the order of the structure's list, and are given only where an element's atoms differ by 0.05 e or more.", "A Bader charge is not an oxidation state: in a salt it's usually smaller, and in an alloy it also counts how the atoms share the space.", "Our own script averages the atoms' charges, and gives any maximum of the density on a bond between two like atoms of a non-metal or metalloid to those atoms.", "Electrons between the atoms, as in an electride, count as an atom's unless the density has a maximum there.", "The values leave out spin–orbit coupling."], "structure": {"cell": {"a": 16.853, "b": 4.203, "c": 10.328, "beta": 107.34}, "sites": [["Ca", "2a", 0, 0, 0], ["Ca", "4i", 0.1563, 0, 0.7042], ["Au", "4i", 0.1998, 0, 0.1284], ["Au", "4i", 0.3578, 0, 0.5432], ["Au", "4i", 0.4725, 0, 0.2174], ["Al", "2d", 0, 0.5, 0.5], ["Al", "4i", 0.0415, 0, 0.3595], ["Al", "4i", 0.2125, 0, 0.3863], ["Al", "4i", 0.3272, 0, 0.0339], ["Al", "4i", 0.3719, 0, 0.7998]], "relaxed_in": "r²SCAN", "starting_structure": "a calculated one from the Alexandria database"}, "values": {"mean_charges_e": {"Ca": 1.44, "Au": -2.87, "Al": 1.43}, "charges_of_unlike_sites_e": {"Au1": -3.05, "Au2": -3.22, "Au3": -2.34, "Al1": 1.1, "Al2": 1.2, "Al3": 1.72, "Al4": 1.58, "Al5": 1.42}, "mean_basin_volumes_Å3": {"Ca": 14.1, "Au": 35.5, "Al": 10.4}}, "ground_state": {"method": "r²SCAN", "program": "our DFT code", "energy_above_hull_meV_per_atom": 23, "magnetic_order": "none"}, "run_times": {"this_property": ["Our DFT code, r²SCAN single point with Bader charges (18 atoms, 288 k-points): 30 s on 16 vCPUs (AMD EPYC)."]}}